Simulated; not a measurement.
{"formula": "KSr3IrO6", "space_group": "R-3c", "property": "magnetic ground state among collinear orders", "method": {"name": "r²SCAN", "program": "dft", "known_error": "On insulators without a U in our tests, it told rightly whether a magnet has a net moment or is an antiferromagnet in 124 of 135, missed measured ordered moments by 0.4 μB on average, and gave an order to 9 of 22 that really have none. Its competing phases and elements may have used any of our builds. Put on one zero, their energies agreed within 0.13 meV per atom in nine of ten, but about one magnetic run in fifty ended in another state."}, "notes": ["The moments are spins alone, and a site's is that within a sphere whose radius is about 0.4 of its atom's shortest bond. That holds only a third to three quarters of a 4d or 5d ion's spin.", "The values with spin–orbit coupling rest on a further run, with no atom moved and the spins started along c. All the others leave it out.", "The ground state's two gaps alone don't show whether spin–orbit coupling has inverted the bands.", "The magnetic orders were compared without spin–orbit coupling, which is strong on Ir, and can change which is lowest."], "caution": "Some of these results are doubtful; see the notes after them.", "values": {"magnetic_order": "antiferromagnetic", "kind_of_order_is_decided_in_this_method": true, "net_moment_μB_per_formula_unit": 0.0, "site_moments_μB": {"Ir": [0.84, -0.84], "O": [0.11, -0.11]}, "with_spin_orbit": {"sizes_of_spin_moments_μB": {"Ir": 0.63}}, "without_it_on_the_same_k_points": {"sizes_of_spin_moments_μB": {"Ir": 0.84}}, "list_of_orders": [{"order": "the ground state's order (spins opposed in all of the Ir–Ir pairs at 5.92 Å and none at 6.89 Å)", "energy_meV_per_magnetic_atom": -9.4}, {"order": "spins opposed in 2/3 of the Ir–Ir pairs at 5.92 Å and 2/3 at 6.89 Å", "energy_meV_per_magnetic_atom": -4.8}, {"order": "spins opposed in half of the Ir–Ir pairs at 5.92 Å and all at 6.89 Å", "energy_meV_per_magnetic_atom": -2.0}, {"order": "spins opposed in half of the Ir–Ir pairs at 5.92 Å and 1/3 at 6.89 Å", "energy_meV_per_magnetic_atom": -1.6}, {"order": "parallel spins", "energy_meV_per_magnetic_atom": 0}]}, "structure": {"cell": {"a": 9.627, "c": 12.212}, "sites": [["K", "6a", 0, 0, 0.25], ["Sr", "18e", 0.3598, 0, 0.25], ["Ir", "6b", 0, 0, 0], ["O", "36f", 0.0277, 0.1857, 0.4096]], "relaxed_in": "r²SCAN", "starting_structure": "a calculated one from the Open Quantum Materials Database"}, "ground_state": {"method": "r²SCAN", "program": "dft", "energy_above_hull_meV_per_atom": 0}, "notes_on_the_results": {"notes": ["By their coarse meshes of k-points, the list's energies can be several meV off.", "Spins are opposed in all of the Ir–Ir pairs at 5.92 Å and in all at 6.11 Å. The spins form alternating (101) layers, 3.4 Å apart.", "This is the lowest state found from nine collinear starts. The list's distances and energies, per Ir, are from rougher runs with fewer k-points, on the structure relaxed from parallel spins. With the two compared states relaxed and with the full k-points, this state lies 10.9 meV per Ir below parallel spins. The list leaves out further states, from 0.0 up.", "Without a U, the gap in r²SCAN of a compound with moments on an open d shell can be several times too narrow.", "By the formula's charges, its Ir has four 5d electrons, and in an octahedron spin–orbit coupling usually leaves such an ion with no moment (J = 0). So the real crystal may well have no moments on Ir, and no order of them. In our tests K₂OsBr₆ and Ba₂YIrO₆ kept their moments even with the coupling, though both are really non-magnetic (Warzanowski et al., doi:10.1103/PhysRevB.108.125120, 2023; and Hammerath et al., arXiv:1707.06027, 2017)."]}}